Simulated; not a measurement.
{"formula": "Mn", "space_group": "Im-3m", "property": "electron–phonon coupling and superconductivity", "method": {"name": "An attempt at harmonic phonons and their coupling to the electrons by linear response in r²SCAN, without spin–orbit coupling", "program": "dft", "known_error": "In our tests, several metals that have been made had an imaginary phonon in PBEsol, and of the 48 that didn't, three had one in r²SCAN."}, "notes": ["The run wasn't on the structure given, but on the one to which it relaxes again in r²SCAN without moments.", "The remaining notes are on the crystal's structure and ground state.", "r²SCAN can give a metal moments that are too large, or that the real one lacks, and can choose the wrong order.", "r²SCAN's large moments on Mn made several metals' volumes over 5% too large in our tests."], "structure": {"cell": {"a": 3.102}, "sites": [["Mn", "2a", 0, 0, 0]], "relaxed_in": "r²SCAN", "starting_structure": "a calculated one from the Open Quantum Materials Database"}, "values": {"electron_phonon_coupling_lambda": null, "superconducting_temperature_K": null}, "ground_state": {"method": "r²SCAN", "program": "dft", "energy_above_hull_meV_per_atom": 0, "magnetic_order": "antiferromagnetic"}, "notes_on_the_results": {"notes": ["No value is given. The ground state has moments, which a run in PBEsol didn't keep, and this calculation is of the crystal without them.", "In r²SCAN it has an imaginary harmonic phonon, of 16.3i meV at q = (0.5, 0.5, 0) in the reciprocal axes of the cell that is given. The crystal may distort, or be held by its atoms' own motion, or the functional may be wrong. In that phonon, Mn has 100% of the atoms' mean square displacement. Of the mean square motion between Mn and its nearest neighbours (Mn), nearly all is across the bonds.", "The remaining notes are on the crystal's structure and ground state.", "The crystal's relaxation began in space group P6_3/mmc with 4 atoms in the primitive cell, and didn't keep that symmetry, though it ended within 0.03 Å of some that it had lacked."]}, "run_times": {"this_property": ["r²SCAN single point (1 atom, 9×9×9 k-mesh): 3 s on 4 vCPUs (Intel Xeon).", "r²SCAN relaxation, 3 runs (1 atom): from 9 s (21×21×21 k-mesh, 4 steps) to 11 s (19×19×19 k-mesh, 7 steps) on 4 vCPUs (Intel Xeon), summing to 30 s.", "r²SCAN DFPT electron–phonon coupling with its ground state, Boltzmann resistivity and Eliashberg equations, stopped early after an imaginary phonon (1 atom, 18×18×18 k-mesh, 6×6×6 q-mesh): 44 s on 16 vCPUs (Intel Xeon).", "Together these used 14 vCPU-minutes."]}}